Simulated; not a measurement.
{"formula": "NaCuIn2S4", "space_group": "I-4", "property": "relaxed structure and formation energy", "method": {"name": "r²SCAN", "program": "dft", "known_error": "On compounds other than oxides and halides in our tests, it missed measured formation enthalpies by 0.06 eV per atom and volumes by 1.6% on average. Its competing phases and elements may have used any of our builds. Put on one zero, their energies agreed within 0.13 meV per atom in nine of ten, but about one magnetic run in fifty ended in another state."}, "notes": ["A learned potential took the relaxation's first steps, and DFT finished it. No distortion of lower symmetry was looked for, except any that an order of spins or orbitals brings, so the crystal may be unstable against one.", "The hull is built from a list of measured and predicted phases of these elements, in the same method. Most of those were relaxed by a learned potential and then loosely by DFT, which in a few left the potential's cell as it was.", "In our tests the cohesive energies of 22 transition metals missed by 0.4 eV per atom on average, and a compound carries its elements' errors in proportion.", "A label such as In1 counts that element's sites, in the structure's order.", "The formation energy is relative to bcc Na, fcc Cu, tetragonal In and orthorhombic S₈.", "Our list of phases has no other structure of this formula, so none was compared.", "r²SCAN puts Cu's and Ag's filled d levels too high, so such a compound's gap is typically 0.6 to 1.1 eV too narrow, and can close."], "values": {"formation_energy_eV_per_atom": -0.821, "energy_above_hull_meV_per_atom": 52, "cohesive_energy_eV_per_atom": 3.52, "band_gap_eV": 0.88, "gap_is_direct": true, "least_direct_gap_eV": 0.88, "density_g_per_cm3": 3.89, "volume_Å3_per_atom": 23.73, "magnetic_order": "none", "dimensions_of_bonding": 3, "is_polar": false, "nearest_neighbours_Å": {"Cu–S": 2.34, "In–S": 2.48, "Na–S": 2.66}, "neighbours": {"Na": "4 S at 2.66 Å [NaS₄ tetrahedron]", "Cu": "4 S at 2.34 Å [CuS₄ tetrahedron, angles 107 to 114°]", "In1": "4 S at 2.48 Å [InS₄ tetrahedron, angles 103 to 113°]", "In2": "4 S at 2.50 Å [InS₄ tetrahedron, angles 105 to 118°]", "S": "1 Cu at 2.34 Å, 2 In at 2.48 and 2.50 Å and 1 Na at 2.66 Å"}, "lowest_mixture_of_other_formulas": [{"formula": "CuInS2", "space_group": "I-42d", "share_of_atoms": 0.5, "formation_energy_eV_per_atom": -0.64, "structure_is_from": "the Materials Project"}, {"formula": "NaInS2", "space_group": "R-3m", "share_of_atoms": 0.5, "formation_energy_eV_per_atom": -1.107, "structure_is_from": "the Materials Project"}], "energy_above_that_mixture_meV_per_atom": 52}, "structure": {"cell": {"a": 5.795, "c": 11.307}, "sites": [["Na", "2a", 0, 0, 0], ["Cu", "2c", 0, 0.5, 0.25], ["In", "2b", 0, 0, 0.5], ["In", "2d", 0, 0.5, 0.75], ["S", "8g", 0.2244, 0.248, 0.3632]], "relaxed_in": "r²SCAN", "before_relaxation": {"source": "a calculated one, made by putting other elements into a structure from the Materials Project or the Crystallography Open Database and relaxing it with the learned potential PET-OMat", "space_group": "I-4", "cell": {"a": 5.816, "c": 11.525}, "sites": [["Na", "2a", 0, 0, 0], ["Cu", "2c", 0, 0.5, 0.25], ["In", "2b", 0, 0, 0.5], ["In", "2d", 0, 0.5, 0.75], ["S", "8g", 0.224, 0.2491, 0.3631]]}}, "notes_on_the_results": {"notes": ["Through its 4 S, Na shares corners with 4 Cu and 8 In. Through its 4 S, Cu shares corners with 4 Na and 8 In. Through its 4 S, each In shares corners with 4 Na, 4 Cu and 4 In (In–S–In 109°).", "No moments survive from a start with parallel spins.", "The band gap is direct, at Γ."]}, "run_times": {"relaxation_and_ground_state": ["The learned potential PET-MAD, first guess at the structure, which DFT may not use (8 atoms): 12 s on 4 vCPUs (AMD EPYC).", "r²SCAN single point, 3 runs (8 atoms): from 11 s (200 k-points) to 18 s (256 k-points) on 4 vCPUs (Intel Xeon 6975P-C), summing to 42 s.", "r²SCAN relaxation (8 atoms, 5×5×5 k-mesh, 3 steps): 19 s on 4 vCPUs (Intel Xeon Platinum 8488C).", "r²SCAN single point with band energies, 2 runs (8 atoms, 128 k-points): 13 s (bands at 3 k-points) and 32 s (bands at 97 k-points) on 4 vCPUs (Intel Xeon).", "Together these used 7.9 vCPU-minutes."]}}